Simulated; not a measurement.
{"formula": "KInSe2", "space_group": "C2/c", "property": "the gap in a hybrid that is tuned to an exact condition in this crystal", "method": {"name": "an optimally tuned hybrid, starting from the crystal as relaxed in r²SCAN+rVV10", "program": "Our DFT code; Quantum ESPRESSO 7.5 and the patched development version 8.0dev_s227 for the tuning; Wannier90 4.0.3", "run_in": "an optimally tuned hybrid with spin–orbit coupling", "in_general": "It is a PBE-based variant of Wing et al.'s hybrid (arXiv:2012.03278). Exact exchange has a share 1/ε∞ at long range. At short range it is tuned until removing an electron from a valence Wannier function costs its level's depth. Elements beyond Ni bring spin–orbit coupling. On 16 simple solids' measured cells, ours missed measured gaps by 0.13 eV on average, 0.4 at worst, allowing for omitted zero-point motion. Quantum ESPRESSO gives the energies, Wannier90 the function, pydefect the images' term and our DFT code the bands. Our own scripts find the share and the function's level and spread, and take spin–orbit coupling and off-mesh edges from a simpler hybrid.", "caveats": ["With r²SCAN's permittivity in place of a hybrid's, this version's gaps lay 0.1 eV under the published method's on average in 16 solids, and 0.3 eV under at most."]}, "notes": ["The crystal as relaxed in r²SCAN+rVV10 was calculated, with no atom moved, in a hybrid based on PBE whose share of exact exchange changes smoothly with the distance between electrons, from one value to another, and is half-way at 1.3 Å. That distance, set by a range parameter of 0.2 per bohr, is held fixed. Quantum ESPRESSO and Wannier90 tuned the share, and our DFT code gave the bands."], "values": {"band_gap_by_the_optimally_tuned_hybrid_in_eV": 3.18, "excess_of_the_least_direct_gap_over_the_band_gap_by_the_optimally_tuned_hybrid_in_eV": 0, "tuned_share_of_exact_exchange_at_short_range_in_%": 35.1, "spread_of_the_Wannier_function_that_it's_tuned_on_in_Å²": 2.32}, "structure": {"cell": {"a": 11.438, "b": 11.441, "c": 15.463, "beta": 98.7}, "sites": [["K", "8f", 0.0174, 0.1684, 0.3853], ["K", "8f", 0.232, 0.416, 0.1218], ["In", "8f", 0.1019, 0.1977, 0.6515], ["In", "8f", 0.146, 0.4461, 0.8425], ["Se", "4e", 0, 0.4131, 0.25], ["Se", "4e", 0, 0.9402, 0.25], ["Se", "8f", 0.0587, 0.3107, 0.9495], ["Se", "8f", 0.1989, 0.0599, 0.5505], ["Se", "8f", 0.238, 0.1737, 0.2596]], "relaxed_in": "r²SCAN+rVV10", "starting_structure": "a measured one from the Crystallography Open Database"}, "notes_on_the_results": {"notes": ["At long range the share is 21.4%, the inverse of the electronic permittivity, which by perturbation theory in r²SCAN is 4.68, the mean of the principal values 4.28, 4.88 and 4.89.", "The share at short range was tuned on a Wannier function of the topmost isolated valence bands (5 per formula unit). Of the functions nearest to Se, which make up 99% of the levels near the valence top, it had the highest mean level in a first trial. Its centre is at Se, and its spread is 2.32 Å².", "In exact theory, taking an electron out of the highest filled level costs just that level's depth. A solid's bands are too spread out to show whether a hybrid obeys this, so it is asked of the function. In a cell of 64 atoms, with 0.33 eV added for the hole's periodic images, taking the electron out cost 0.12 eV more than the depth at a share of 29%, and within 0.01 eV of the depth at a share of 35%. A straight line through those gives the tuned share, 35.1%. An error of a tenth in the images' term would move that by 1.7 points.", "Band gap in the tuned hybrid, with spin–orbit coupling: 3.18 eV, direct, at Γ. Without the coupling the band gap is 3.31 eV. The change that the coupling makes was found on a coarser k-mesh."]}, "run_times": {"this_calculation": ["Our DFT code, r²SCAN DFPT permittivity and Born charges with their ground state (32 atoms, 18 k-points, further k-points of its own for the field's response): 1.9 min on 16 vCPUs (AMD EPYC).", "pydefect, image-charge correction: 2 s on 4 vCPUs (AMD EPYC).", "Our DFT code, PBE-based global hybrid single point with band energies, 2 runs (32 atoms): 4.5 min (4 k-points, bands at 3 k-points) and 18 min (9 k-points, bands at 5 k-points) on 32 vCPUs.", "Our DFT code, range-separated hybrid single point, 2 runs (32 atoms): 2.3 min (9 k-points) and 3.3 min (4 k-points) on 32 vCPUs.", "Our DFT code, r²SCAN+SOC single point with band energies (32 atoms, 9 k-points, with a search for the band edges over many further k-points): 35 s on 16 vCPUs (AMD EPYC).", "Our DFT code, PBE-based global hybrid+SOC single point (32 atoms, 4 k-points): 57 min on 32 vCPUs (Intel Xeon)."]}}